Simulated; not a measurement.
{"formula": "Sb2O3", "space_group": "C2/m", "property": "spin–orbit splittings at the band edges", "method": {"name": "r²SCAN with spin–orbit coupling", "program": "dft", "known_error": "In our tests on 11 semiconductors with no atom heavier than tellurium, r²SCAN's split-off energies were typically 5% under the measured ones (in Carrier and Wei, arXiv:cond-mat/0403409), while its gaps are usually too narrow, and its spin splittings have had only one test against measurement (Sakano et al., arXiv:1205.3005)."}, "notes": ["The bands, and so the gap, were made self-consistent with spin–orbit coupling, with no atom moved.", "The crystal has an inversion, which with time reversal keeps every level twofold, so no band's spins are split.", "Coordinates of k are in the reciprocal axes of the conventional cell.", "The remaining notes are on the crystal's structure and ground state.", "The gap in r²SCAN+rVV10 is typically 20 to 30% too narrow, by our tests."], "structure": {"cell": {"a": 14.536, "b": 4.136, "c": 5.848, "beta": 99.98}, "sites": [["Sb", "4i", 0.1013, 0, 0.3122], ["Sb", "4i", 0.3488, 0, 0.2304], ["O", "4i", 0.1511, 0, 0.6527], ["O", "4i", 0.2127, 0, 0.1694], ["O", "4i", 0.3798, 0, 0.5822]], "relaxed_in": "r²SCAN+rVV10", "starting_structure": "a calculated one from the Alexandria database"}, "values": {"r²SCAN_gap_without_the_coupling_eV": 3.25, "r²SCAN_gap_with_the_coupling_eV": 3.22, "valence_top_at": "near k = (0.99, 0.36, −0.5)", "conduction_bottom_at": "near k = (0.44, 0.4, 0.42)", "valence_spin_splitting_meV": 0, "valence_spin_splitting_coefficient_α_eV_Å": 0, "conduction_spin_splitting_meV": 0, "conduction_spin_splitting_coefficient_α_eV_Å": 0}, "measured": ["Measured on Sb2O3 (phase not stated): band gap 4.2 eV.", "Measured on Sb2O3 (senarmontite, Fd-3m): band gap 4.2 eV."], "ground_state": {"method": "r²SCAN+rVV10", "program": "dft", "energy_above_hull_meV_per_atom": 36, "magnetic_order": "none"}, "notes_on_the_results": {"notes": ["Without the coupling, neither edge is a threefold level that lies clear of the other bands, so no split-off energy is given.", "The remaining notes are on the crystal's structure and ground state.", "The crystal's relaxation began in space group P-1 with 10 atoms in the primitive cell, and ended within 0.03 Å of the higher symmetry of space group C2/m.", "The crystal lies 36 meV per atom above another structure of this formula, a measured one (COD 9007587) in space group Pccn, whose strongest bonds, judged by their lengths, form a three-dimensional network.", "Another structure of this formula, a measured one (COD 9007609) in space group Fd-3m, made of separate Sb₄O₆ molecules, lies 32 meV per atom below the crystal."]}, "run_times": {"this_property": ["r²SCAN single point (10 atoms, 60 k-points): 14 s on 4 vCPUs (Intel Xeon).", "r²SCAN single point (10 atoms, 240 k-points): 10 s on 16 vCPUs (Intel Xeon).", "r²SCAN single point with band energies, 2 runs (10 atoms, 60 k-points): 6 s (bands at 196 k-points) and 16 s (bands at 99 k-points) on 16 vCPUs (Intel Xeon).", "r²SCAN single point with band energies (10 atoms, 60 k-points, bands at 15 k-points): 15 s on 4 vCPUs (Intel Xeon).", "r²SCAN+SOC single point with band energies (10 atoms, 60 k-points, with a search for the band edges over many further k-points): 25 s on 16 vCPUs (Intel Xeon).", "Together these used 17 vCPU-minutes."]}}